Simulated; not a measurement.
{"formula": "CdMoTeO6", "space_group": "P-42_1m", "property": "point defect", "of": {"defect": "interstitial O"}, "method": {"name": "HSE06 supercell at one k-point, with the atoms held where r²SCAN+rVV10 left them after a search in PBEsol, and corrected for its size", "program": "VASP 6.6.1, with our DFT code for the band gap and the permittivities, and pydefect 0.10.1 for the correction"}, "notes": ["Charges from +2 to −2 were calculated, in a supercell of 72 atoms whose images lie 10.5 Å apart. There, at one mean-value k-point, away from Γ, VASP relaxed 16 defect structures with PBEsol, and then, with r²SCAN+rVV10, the best at each charge that the defect held. A relaxation stops, often at its first step in the second functional, once it is predicted to gain under 4 meV more in the first or 8 meV in the second, and that gain is counted. One that runs out of steps may have up to 50 meV left. The size correction (after Kumagai and Oba) uses a static permittivity of 8 to 31 by axis.", "Each charge's spin was chosen at a k-point that splits degenerate levels, and in PBEsol unless another came close there, so a higher one may be the true one. Only its likeliest places were calculated, so a lower one may have been missed. Only the nearest neighbours are listed, so longer bonds may be left out.", "In such a compound of Mo, HSE06's gap may be too wide as well as too narrow, and the levels' depths err with it.", "The remaining notes are on the crystal's structure and ground state.", "In a wide-gap oxide of Ti, V, Nb, Ta, Mo or W, the gap in r²SCAN+rVV10 is typically 0 to 15% below the measured edge of absorption, by our tests."], "caution": "Some of these results are doubtful; see the notes after them.", "structure": {"cell": {"a": 5.261, "c": 8.991}, "sites": [["Cd", "2a", 0, 0, 0], ["Mo", "2c", 0, 0.5, 0.3155], ["Te", "2c", 0, 0.5, 0.7383], ["O", "4e", 0.1821, 0.6821, 0.4321], ["O", "4e", 0.2823, 0.7823, 0.7869], ["O", "4e", 0.306, 0.806, 0.1258]], "relaxed_in": "r²SCAN+rVV10", "starting_structure": "a measured one from the Crystallography Open Database"}, "values": {"host_band_gap_eV": 4.32, "stable_charges": [2, 1, 0, -2], "transition_levels": [{"charges": "+2/+1", "above_valence_band_eV": 1.04, "below_conduction_band_eV": 3.28}, {"charges": "+1/0", "above_valence_band_eV": 1.34, "below_conduction_band_eV": 2.99}, {"charges": "0/-2", "above_valence_band_eV": 2.27, "below_conduction_band_eV": 2.05}]}, "ground_state": {"method": "r²SCAN+rVV10", "program": "our DFT code", "energy_above_hull_meV_per_atom": 9, "magnetic_order": "none"}, "notes_on_the_results": {"notes": ["VASP then ran HSE06 on five of the defect's structures and on the perfect cell, with the atoms held. Those are the states that were stable in r²SCAN or might become so, and the hybrid hasn't tested any other charge. The valence-band top is the perfect cell's highest level, moved by r²SCAN's step from its k-point to the true top, and the gap of 4.3 eV is HSE06's by our DFT code. These values leave out spin–orbit coupling, which narrows the ground state's gap by 0.03 eV.", "As the Fermi level rises through the gap, the defect's charge goes from +2 to +1, then 0, then −2. (+2/+1) lies 1.04 eV above the valence-band top and 3.28 eV below the conduction-band bottom. (+1/0) lies 1.34 eV above the valence-band top and 2.99 eV below the conduction-band bottom. (0/−2) lies 2.27 eV above the valence-band top and 2.05 eV below the conduction-band bottom. It takes more than one electron at once (negative U), and there the charge −1 lies 0.34 eV higher.", "Counting from the valence-band top, the study from r²SCAN+rVV10's energies, in the same gap, has (+2/+1) at 1.08 eV; (+1/0) at 1.30 eV; (0/−2) at 2.13 eV.", "At a charge of −2, it has 1 Mo at 1.84 Å, and one O atom has moved 1.1 Å away from it. At a charge of 0, it has 1 O at 1.47 Å. At a charge of +1, with one unpaired electron and 86% of the atoms' spin on two O, it has 1 O at 1.35 Å. At a charge of +2, it has 1 O at 1.43 Å.", "At a charge of +1, HSE06 leaves a force of 1.8 eV/Å, net of any in the perfect cell, on an atom, so that state might gain up to some tenths of an eV by relaxing."], "on_the_method": {"known_error": "This sort of defect wasn't checked systematically, but donors' levels deeper than 0.1 eV were 0.3 eV from measured ones on average, and anion vacancies' 0.5 eV."}}, "run_times": {"this_property": ["Our DFT code, r²SCAN single point, 2 runs (18 atoms): 18 s (36 k-points) and 24 s (150 k-points) on 4 vCPUs (AMD EPYC).", "Our DFT code, r²SCAN single point with band energies, 3 runs (18 atoms, 36 k-points): from 20 s (bands at 29 k-points) to 32 s (bands at 45 k-points) on 4 vCPUs (AMD EPYC), summing to 72 s.", "Our DFT code, HSE06 single point with band energies (18 atoms, 32 k-points, bands at 3 k-points): 69 s on 16 vCPUs (AMD EPYC).", "Our DFT code, r²SCAN single point with band energies (18 atoms, 72 k-points, bands at 4 k-points): 15 s on 4 vCPUs (AMD EPYC).", "Our DFT code, r²SCAN DFPT Γ-point phonons, permittivity and Born charges with their ground state (18 atoms, 36 k-points, further k-points of its own for the field's response): 37 s on 16 vCPUs (AMD EPYC).", "pydefect, finite-size charge corrections, 19 runs: 2 to 3 s each on 4 vCPUs, summing to 41 s.", "Its runs, timed or not, include those on the perfect crystal, and the semilocal search for the defect's structures."]}}